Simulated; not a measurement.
{"series": "Exchange of hydroxide, oxide or water for HF, to give Nb(V) with 4 × fluoride, at a net charge of q", "what_changes": "the net charge q, by protons", "about": "These values are gathered from the members' own records, and the series may have further members that aren't given here. A pair of members is compared in the methods that have both. The methods disagree on it if two put it in opposite orders, each by more than any stated margin, and it's otherwise too close to tell if one is within that margin. Signs are counted likewise. A percentage is null where the mean size is within the margin. Agreement between methods doesn't show that they're right.", "quantities": [{"quantity": "log₁₀ K of exchange, with 12 outer waters", "methods_and_checks": ["Single points in def2-TZVPD and SMD water, with any CCSD(T) in a local approximation (DLPNO) and near its basis limit, on B3LYP-D4's structures and vibrations of the lowest forms that a learned potential proposed, at 25 °C. Any CCSD(T) has ωB97M-V's outer waters. All methods share their arrangements, which scatter by about 6 kJ/mol a solute, so small differences between members may be chance. We found too few measured constants of this sort to check it. As a rough guide, this is the check of our binding constants. Against 553 binding constants that were measured, or follow from measured constants, ωB97M-V's values with 12 outer waters were 2.5 powers of ten off on average (50% of their mean size), with a mean error of +1.8.", "The local approximation can err more for a metal's oxo ions than for other species. On seven such reactions it was within 0.04 eV of canonical CCSD(T) for four, and off by 1.0, 2.2 and 2.3 powers of ten for the rest, the last being for HMnO₄'s pKa with no outer waters, which it puts at −2.0 against the canonical −4.3 (about 50% off)."], "members": [{"member": "q = 0", "note": "[NbOF₃(H₂O)₂] + HF ⇌ [NbF₄(OH)(H₂O)] + H₂O. Its record lists a doubt.", "ωB97M-V": -0.6, "PBE0-D3(BJ)": 0.2, "r²SCAN-D4": 0.7}, {"member": "q = −1", "note": "[NbOF₃(OH)(H₂O)]⁻ + HF ⇌ [NbOF₄(H₂O)]⁻ + H₂O.", "ωB97M-V": 6.6, "PBE0-D3(BJ)": 5.7, "r²SCAN-D4": 5.3, "CCSD(T)": 6.2}]}, {"quantity": "log₁₀ K of exchange, with no outer waters", "methods_and_checks": ["Single points in def2-TZVPD and SMD water, with any CCSD(T) in a local approximation (DLPNO) and near its basis limit, on B3LYP-D4's structures and vibrations of the lowest forms that a learned potential proposed, at 25 °C. Each species' form was chosen by ωB97M-V, allowing for outer waters, and so needn't be its lowest without them, or in another method. We found too few measured constants of this sort to check it. As a rough guide, this is the check of our binding constants. Against 553 binding constants that were measured, or follow from measured constants, ωB97M-V's values with no outer waters were 9.3 powers of ten off on average (185% of their mean size), with a mean error of +9.3.", "The local approximation can err more for a metal's oxo ions than for other species. On seven such reactions it was within 0.04 eV of canonical CCSD(T) for four, and off by 1.0, 2.2 and 2.3 powers of ten for the rest, the last being for HMnO₄'s pKa with no outer waters, which it puts at −2.0 against the canonical −4.3 (about 50% off)."], "members": [{"member": "q = 0", "note": "[NbOF₃(H₂O)₂] + HF ⇌ [NbF₄(OH)(H₂O)] + H₂O. Its record lists a doubt.", "ωB97M-V": 2.2, "PBE0-D3(BJ)": 2.1, "r²SCAN-D4": 3.8, "LC-ωPBE-D3(BJ)": 2.9}, {"member": "q = −1", "note": "[NbOF₃(OH)(H₂O)]⁻ + HF ⇌ [NbOF₄(H₂O)]⁻ + H₂O.", "ωB97M-V": 8.7, "PBE0-D3(BJ)": 8.4, "r²SCAN-D4": 9.0, "LC-ωPBE-D3(BJ)": 9.2, "CCSD(T)": 8.4}]}, {"quantity": "the product's shortest bond from the centre to that ligand, in Å", "methods_and_checks": ["B3LYP-D4 in C-PCM water, with no outer waters. Each species' form was chosen by ωB97M-V, allowing for outer waters, and so needn't be its lowest without them, or in another method."], "members": [{"member": "q = 0", "note": "In [NbF₄(OH)(H₂O)].", "B3LYP-D4": 1.91}, {"member": "q = −1", "note": "In [NbOF₄(H₂O)]⁻.", "B3LYP-D4": 1.95}]}]}